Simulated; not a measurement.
{"formula": "V12CoAl3", "space_group": "Pmmm", "property": "orbital make-up of the electronic states", "method": {"name": "r²SCAN, with Löwdin's projections of the states", "program": "our DFT code", "known_error": "In our tests on 61 crystals, our DFT code and VASP agreed within 0.05 eV on a centre and 1 point on a share nine times in ten, but another choice of orbitals often changes a share by 10 to 60% of itself, and typically moves a centre by 0.1 eV, or by 0.3 for an early metal's d and 0.7 for a metal's p."}, "notes": ["Our DFT code projects the states on free atoms' orbitals, made orthogonal by Löwdin's method, and our own script averages over energy, so counts and shares are approximate.", "A shell's centre is the mean energy of the middle 80% of its filled states, over all its element's atoms, and its marks are the means around their 10% and 90% points. Its count includes its share of the bonds, so a formally empty shell has one too.", "Energies are from the Fermi level, and states are counted down to −12 eV, or −17 for V 3d and Al 3p. A shell may have gaps between its marks, so its centre is a mean and needn't be a level. Weight in a distant band can pull a mark far out, and the centre too.", "Densities of states are of both spins, and are converged to about 5%, except beside narrow peaks and in dips. Those at the Fermi level are averaged over about 0.1 eV, so beside a steep edge they take in its tail.", "The rest of the states lies in shells that aren't named, such as most elements' outer s, or in no orbital, as between the atoms. Most metals' empty p shells aren't projected on, so their neighbours' counts and shares take in part of that weight.", "The remaining notes are on the crystal's structure and ground state.", "r²SCAN puts the magnetic metals Cr, Fe and Co too low in energy beside many of their compounds, so one that has been made can seem unstable, most of all where that element is among its competing phases."], "caution": "The crystal's structure or ground state is in some doubt; see the notes after the results.", "structure": {"cell": {"a": 4.72, "b": 4.719, "c": 9.535}, "sites": [["V", "2m", 0, 0.2559, 0], ["V", "2n", 0, 0.2386, 0.5], ["V", "2s", 0.5, 0, 0.1145], ["V", "2s", 0.5, 0, 0.3675], ["V", "4x", 0.257, 0.5, 0.2417], ["Co", "1f", 0.5, 0.5, 0], ["Al", "1h", 0.5, 0.5, 0.5], ["Al", "2q", 0, 0, 0.2489]], "relaxed_in": "r²SCAN", "starting_structure": "a calculated one from the Alexandria database"}, "values": {"filled_shells": {"V 3d": {"electrons_per_atom": 4.0, "centre_eV": -1.54, "lower_mark_eV": -3.4, "upper_mark_eV": -0.3}, "Co 3d": {"electrons_per_atom": 7.8, "centre_eV": -2.26, "lower_mark_eV": -3.3, "upper_mark_eV": -1.0}, "Al 3p": {"electrons_per_atom": 2.6, "centre_eV": -2.69, "lower_mark_eV": -4.7, "upper_mark_eV": -1.0}}, "states_at_the_fermi_level_per_eV_per_atom": 1.15, "mean_states_per_eV_per_atom_in_ranges_from_the_fermi_level": {"−1.5 to 0 eV": 1.3, "−0.3 to 0 eV": 1.25, "0 to 0.3 eV": 1.06, "0 to 1.5 eV": 0.86}, "shares_at_the_fermi_level_percent": {"V 3d": 84, "Al 3p": 4, "Co 3d": 3, "the rest": 9}, "states_at_the_fermi_level_per_eV_per_atom_of_its_element": {"V 3d": 1.3, "Co 3d": 0.47, "Al 3p": 0.23}}, "ground_state": {"method": "r²SCAN", "program": "our DFT code", "energy_above_hull_meV_per_atom": 79, "magnetic_order": "antiferromagnetic", "kind_of_order_is_decided_in_this_method": false}, "notes_on_the_results": {"notes": ["Within 1.5 eV of the Fermi level the density of states, per eV and atom and averaged over about 0.1 eV, is highest (1.81) at −1.45 eV. It stays above half of that from −2.28 to −0.63 eV, which reaches beyond those 1.5 eV. Within 1.5 eV of the Fermi level it is lowest (0.59) at +0.75 eV.", "The remaining notes are on the crystal's structure and ground state.", "The magnetic order is undecided, since the lowest states are too close to rank with confidence. DFT often gives a metal weak moments that the real one lacks, so this one's may not be real."]}, "run_times": {"this_property": ["Our DFT code, r²SCAN single point with density of states (16 atoms, 256 k-points, 1,372-point k-mesh for the density of states, spin-polarised): 5.0 min on 16 vCPUs (AMD EPYC)."]}}